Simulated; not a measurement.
{"formula": "Nb2CoSi2", "space_group": "Immm", "property": "surface energy and work function", "of": {"face": "(0 0 1)", "termination": "Nb, with CoSi2 at 1.57 Å beneath it as cut"}, "method": {"name": "r²SCAN on a slab", "program": "dft", "known_error": "In our r²SCAN tests on four faces of Fe and Ni, work functions were 0.25 to 1.0 eV too low, and Fe's mean surface energy matched measurement; other magnets' are untested."}, "notes": ["The slab was started in the crystal's magnetic order, and no other was tried at the face.", "The surface stress is rough: in our test on one face of a metal, it went from 0.8 to 1.9 N/m with the mesh and the thickness.", "The moments are sizes, for each element's outermost atoms, however deep those lie. Each is within a sphere whose radius is about 0.4 of its atom's shortest bond, so a change in that bond at the face changes the value by that alone.", "The cut breaks 22.2 Nb–Co (2.94 Å), 22.2 Nb–Nb (3.18 Å) and 22.2 Nb–Si (2.67 Å) bonds per nm², for the two new faces together.", "The slab is bare and stoichiometric. A learned potential (PET-OMat) chose its cut and starting positions, from which r²SCAN relaxed it. A reconstruction may have been missed, and no other thickness was tried."], "caution": "Some of these results are doubtful; see the notes after them.", "values": {"surface_energy_J_per_m2": 3.11, "work_function_eV": 2.88, "tensile_surface_stress_averaged_over_directions_N_per_m": -0.7, "outer_atoms_move_out_from_slab_middle_A": {"Nb": -0.23}, "moment_within_spheres_of_topmost_atoms_μB": {"Co": 0.24}, "their_moment_within_spheres_in_the_crystal_μB": {"Co": 0.41}}, "structure": {"cell": {"a": 3.596, "b": 5.021, "c": 7.777}, "sites": [["Nb", "4i", 0, 0, 0.2983], ["Co", "2b", 0, 0.5, 0.5], ["Si", "4g", 0, 0.2631, 0]], "relaxed_in": "r²SCAN", "starting_structure": "a guess, made by putting other elements into another crystal's structure, and relaxing or resizing it with learned potentials", "slab": {"atoms": 15, "thickness_A": 11.7, "surface_cell": {"a": 3.6, "b": 5.02, "gamma": 90.0}}}, "ground_state": {"method": "r²SCAN", "program": "dft", "energy_above_hull_meV_per_atom": 0, "magnetic_order": "ferromagnetic", "kind_of_order_is_decided_in_this_method": false}, "notes_on_the_results": {"notes": ["Those differ slightly, which adds to the error of any difference between the runs, and can by itself fail a check.", "The remaining notes are on the crystal's structure and ground state.", "The magnetic order is undecided, since the lowest states are too close to rank with confidence. DFT often gives a metal weak moments that the real one lacks, so this one's may not be real."]}, "run_times": {"this_property": ["The learned potential PET-OMat, first guess at the structure, which DFT may not use (5 atoms): 20 s on 4 vCPUs (AMD EPYC).", "The learned potential PET-OMat, screening and relaxations of candidate slabs, 3 runs (at most 96 atoms): from 22 s (1 face) to 2.2 min (12 faces) on 16 vCPUs, summing to 3.1 min.", "r²SCAN relaxation in a fixed cell, 2 runs (spin-polarised, cell with vacuum, 5 steps): 32 s (15 atoms, 88 k-points) and 72 s (25 atoms, 48 k-points) on 16 vCPUs (AMD EPYC).", "r²SCAN single point, 6 runs (spin-polarised): from 20 s (5 atoms, 16×16×16 k-mesh) to 3.9 min (25 atoms, 99 k-points, cell with vacuum) on 16 vCPUs, summing to 6.8 min.", "r²SCAN relaxation in a fixed cell, with its SCF unconverged (15 atoms, 121 k-points, spin-polarised, cell with vacuum, 2 steps): 8.4 min on 16 vCPUs (Intel Xeon).", "r²SCAN relaxation in a fixed cell (15 atoms, 121 k-points, spin-polarised, cell with vacuum, 6 steps): 11 min on 32 vCPUs (Intel Xeon).", "Together these used 11 vCPU-hours.", "These runs were for 3 cuts of its faces together."]}}